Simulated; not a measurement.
{"step": "cyclo[CH(O)CH2CH2CHCHCH2CH2CH]* → cyclo[CCH2CH2CH(O)CHCH2CH2CH]* + H*", "face": "Ru(0001)", "about": "Part of a network of reactions for the thermal atomic layer deposition of Ru on itself. The slab was cut from the crystal at rev-vdW-DF2's lattice (a = 2.711, c = 4.276 Å), and is 6.4 Å thick, with its lowest 50% of atoms held. In rev-vdW-DF2's tests of this slab with Cl, CO and an adatom, a finer k-mesh than the energies' moved an energy of adsorption by up to 0.01 eV (0.5%), a wider cell (where the site was the same) by 0.01 eV (0.6%), and more held layers by 0.07 eV (3.3%), where the percentages are of those energies' mean size.", "method": "Plane-wave PAW DFT in our DFT code. rev-vdW-DF2 made the structures and vibrations, from starts that learned potentials proposed, and r²SCAN+rVV10, optB88-vdW and RPBE are single points on those structures. optB88-vdW is close kin to rev-vdW-DF2, so their agreement shows little, and RPBE has no dispersion, so it binds large fragments too weakly. A star marks what is adsorbed. Each fragment is alone in its cell on a clean face, where a film that grows is crowded and rough. Energies are electronic, with no zero-point energy unless they say so. The slab is Ru64, with its lowest 32 atoms held, in a cell of 1.02 nm² by 25 Å, with a dipole correction. Its k-mesh is 2×2 shifted for structures and 3×3 shifted for energies, which are extrapolated from a Gaussian smearing of 0.2 eV. Each energy had a search for lower electronic states. rev-vdW-DF2's also tested for a magnet, and the other methods have spin only where it found one. Wavenumbers are with the slab held still, so by the reduced mass the stretch of a bond to one of its atoms is too low, by up to about half where that atom is much the lighter. Reactants and products are each at their lowest found, and apart, from runs that aren't among those timed here. Atoms count as bonded within 1.22 times the sum of their covalent radii plus 0.1 Å, and hollows of different stacking aren't told apart.", "search": "The learned potential PET-MAD began 18 scans and 40 guesses with the bonds half made, and refined the lowest, which it also tried at 24 other places. Another learned potential climbed from 32 copies of the lowest tops. DFT tried 3 of the lowest paths, and a lower one may exist. Moves between sites and conformers are taken to be faster than the step. One calculator jumped between all these structures, which is the likely cause of any warning on its trajectory's energy.", "known_errors": ["Against 15 barriers of small molecules on Ru, Rh, Ir and NiAl, derived from measurements (three are those of functionals that match molecular beams, one of them RPBE), the mean absolute error was 0.41 eV (46% of the mean size) in rev-vdW-DF2, 0.50 (55%) in r²SCAN+rVV10, 0.35 (39%) in optB88-vdW and 0.16 (18%) in RPBE. On average rev-vdW-DF2 put the 7 from the gas 0.56 eV (77%) too low, the 5 splittings on the surface 0.29 eV (31%) too low and the 3 recombinations 0.28 eV (22%) too high. In rev-vdW-DF2, 29 differences between them of over 0.2 eV (0.87 on average) were 58% off, and 86% had the right sign. So rev-vdW-DF2 missed our pass mark (0.2 eV and 25%, with differences under 50% off and 85% right in sign). RPBE met it. Trends between faces are barely tested. No measured case had a halogen, a precursor or a large ligand, or was on Mo or a silicide.", "A random 162 steps were searched again on PET-MAD alone, about three times as hard and from another seed. In rev-vdW-DF2 its top was over 0.1 eV lower (about 14% of a typical barrier) in 24, and that much higher in 11. Only 10 of the lower ones were converged saddles that lead to the products, and those were at most 0.5 eV lower.", "As a test of the program alone, VASP made r²SCAN+rVV10 single points on the same structures for 1099 steps of smaller fragments without spin. Its barriers differed from our DFT code's by a mean 0.004 eV (0.6% of their mean size), and by at most 0.03."], "outcome": "The top is a saddle that was converged on DFT's forces, with a negative curvature along its mode. DFT relaxations from its two sides gave the structures before and after it. Those could stop at 0.05 eV/Å, so either may be a shelf and no true minimum.", "top_above_the_reactants_eV": {"rev-vdW-DF2": 0.14, "r²SCAN+rVV10": 0.14, "optB88-vdW": 0.18, "RPBE": 0.2, "range": "0.06 eV, 36% of their mean size (0.04 eV without RPBE)"}, "reaction_energy_eV": {"rev-vdW-DF2": -0.46, "r²SCAN+rVV10": -0.5, "optB88-vdW": -0.4, "RPBE": -0.37, "range": "0.13 eV, 30% of their mean size (0.10 eV without RPBE)", "signs": "agree"}, "rates": {"about": "By transition-state theory, at kT/h over the highest in free energy of the top and the two sides, with no tunnelling, diffusion or count of equivalent paths. Where two fragments meet, a constant is per site, and is to be multiplied by both coverages. The adsorbate's atoms vibrate harmonically on a rigid slab, with imaginary modes and those under 50 cm⁻¹ raised to that, which understates the entropy of what is loosely bound.", "°C": [200, 300, 400], "forward": {"rev-vdW-DF2_zero_point_change_to_the_top_eV": -0.12, "rev-vdW-DF2_prefactor_over_the_top_at_300_°C_per_s": "7.3e+12", "log10_rate_constant_per_s": {"rev-vdW-DF2": [12.6, 12.7, 12.8], "r²SCAN+rVV10": [12.6, 12.7, 12.8], "optB88-vdW": [12.1, 12.3, 12.5], "RPBE": [11.9, 12.1, 12.3], "range": [0.7, 0.6, 0.5], "range_without_RPBE": [0.5, 0.4, 0.3]}}, "backward": {"rev-vdW-DF2_zero_point_change_to_the_top_eV": 0.01, "rev-vdW-DF2_prefactor_over_the_top_at_300_°C_per_s": "1.1e+13", "log10_rate_constant_per_s": {"rev-vdW-DF2": [6.5, 7.7, 8.5], "r²SCAN+rVV10": [6.1, 7.3, 8.2], "optB88-vdW": [6.6, 7.8, 8.6], "RPBE": [6.8, 7.9, 8.7], "range": [0.7, 0.6, 0.5], "range_without_RPBE": [0.5, 0.5, 0.4]}}}, "in_rev-vdW-DF2": {"apart": {"cyclo[CH(O)CH2CH2CHCHCH2CH2CH]*": "O to 1 Ru; C to 2 Ru (×3); H to 1 Ru (×3)", "H*": "H to 3 Ru", "cyclo[CCH2CH2CH(O)CHCH2CH2CH]*": "O to 1 Ru; C to 2 Ru (×3); H to 1 Ru (×2)"}, "along_the_path": {"before": {"eV_against_the_top_on_the_structures_mesh": -0.14, "parting_C14–H15_Å": 1.19, "bonded": "O to 1 Ru; C to 2 Ru (×3); H to 1 Ru (×3)"}, "top": {"eV_against_the_top_on_the_structures_mesh": 0.0, "parting_C14–H15_Å": 1.53, "bonded": "O to 1 Ru; C to 2 Ru (×3); H to 1 Ru (×3)"}, "after": {"eV_against_the_top_on_the_structures_mesh": -0.57, "parting_C14–H15_Å": 2.77, "bonded": "O to 1 Ru; C to 2 Ru (×3); H to 1 Ru (×2); H to 3 Ru"}}, "at_the_top": {"bonds_to_the_slab_Å": {"O1–Ru(s)": [1.97], "C4–Ru(s)": [2.19, 2.36], "H5–Ru(s)": [1.83], "C12–Ru(s)": [2.23, 2.28], "H13–Ru(s)": [1.88], "C14–Ru(s)": [2.12, 2.16], "H15–Ru(s)": [1.67]}, "own_bonds_Å": {"O1–C2": 1.41, "C2–C4": 1.53, "C4–H5": 1.19, "C4–C6": 1.54, "C6–C9": 1.53, "C9–C12": 1.52, "C12–H13": 1.18, "C12–C14": 1.45, "C14–C16": 1.52, "C2–C19": 1.54, "C16–C19": 1.53}, "bader_charge_e": -1.02, "bader_charges_e": {"O1": -0.98, "C2": 0.54, "C4": -0.21, "C6": 0.03, "C9": 0.05, "C12": -0.2, "C14": -0.25, "C16": 0.04, "C19": 0.04}, "work_function_eV": {"clean": 5.3, "with_it": 4.1}, "d_band_centre_of_the_bonded_atoms_when_clean_eV": -1.46, "largest_move_of_a_slab_atom_Å": 0.35, "wavenumbers_cm-1": "775i 89 99 154 194 208 216 259 293 321 339 361 419 456 499 521 594 611 655 686 765 793 820 829 874 917 936 955 990 1021 1036 1056 1073 1101 1159 1171 1176 1204 1246 1252 1263 1275 1291 1300 1327 1363 1409 1411 1418 1447 1508 1830 2041 2136 2689 2783 2785 2890 2892 2934 2954 2977 2993", "structure_Å": "O1 0.00 0.00 1.97; C2 -0.08 1.15 2.79; H3 0.74 1.05 3.55; C4 0.17 2.44 2.01; H5 1.34 2.34 1.82; C6 0.11 3.71 2.87; H7 0.65 3.57 3.83; H8 0.67 4.51 2.34; C9 -1.32 4.21 3.10; H10 -1.73 3.85 4.06; H11 -1.32 5.31 3.16; C12 -2.23 3.78 1.96; H13 -3.05 4.60 1.82; C14 -2.79 2.45 1.81; H15 -4.31 2.62 1.69; C16 -2.69 1.30 2.79; H17 -3.54 1.36 3.51; H18 -2.90 0.34 2.24; C19 -1.39 1.13 3.59; H20 -1.32 1.89 4.38; H21 -1.44 0.16 4.10; Ru(s) 0.07 0.17 0.01; Ru(s) -1.23 2.63 0.33; Ru(s) 1.41 2.53 0.00; Ru(s) -2.62 4.92 0.03; Ru(s) -3.98 2.49 0.06"}}, "run_times": ["a search for a fragment's poses with the learned potential PET-MAD (85 atoms): 695 s on 16 vCPUs (Intel Xeon).", "a search for a step's saddles with the learned potential PET-MAD (85 atoms): 313 s on 16 vCPUs (AMD EPYC).", "rev-vdW-DF2 search for a saddle and its ends in our DFT code, with the learned potential PET-MAD choosing the steps, 2 runs (85 atoms): 428 to 816 s each on 16 vCPUs (AMD EPYC, Intel Xeon).", "rev-vdW-DF2 relaxation of a slab in our DFT code (64 atoms): 29 s on 16 vCPUs (AMD EPYC).", "rev-vdW-DF2 single point on a slab in our DFT code, with a search for lower electronic states, 3 runs (64 to 85 atoms): 18 to 397 s each on 16 vCPUs (AMD EPYC).", "r²SCAN+rVV10 single point on a slab in our DFT code, with a search for lower electronic states, 2 runs (64 to 85 atoms): 115 to 175 s each on 16 vCPUs (AMD EPYC).", "optB88-vdW single point on a slab in our DFT code, with a search for lower electronic states, 2 runs (64 to 85 atoms): 35 to 66 s each on 16 vCPUs (AMD EPYC).", "RPBE single point on a slab in our DFT code, with a search for lower electronic states, 2 runs (64 to 85 atoms): 31 to 56 s each on 16 vCPUs (AMD EPYC).", "searches for saddles and their ends with a learned potential, and not DFT (85 atoms): 18 s on one shared H100.", "rev-vdW-DF2 force constants of an adsorbate by finite differences in our DFT code, 4 runs (85 atoms): 490 to 2,001 s each on 16 vCPUs (AMD EPYC, Intel Xeon)."]}